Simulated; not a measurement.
{"material": "La3TiSb5", "space_group": "P6_3/mcm (193)", "method": "Plane-wave PAW DFT in our DFT code, on a perfect, fully ordered crystal, which may really be disordered, or stable only at another pressure or temperature. The main method, r²SCAN, relaxed it at 0 K within its space group, and searched its primitive cell for a lower electronic or magnetic state. Its Fermi surface is in r²SCAN, PBEsol, LAK (the meta-GGA of Lebeda, Aschebrock and Kümmel), HSE06 and r²SCAN with spin–orbit coupling, all from that structure and any moments, with no further search. Spin–orbit coupling is left out unless it's named. The interpolated bands were cut into sheets at a row of energies, for a thermal mean at 295 K, and Chambers's formula was summed over the electrons' semiclassical orbits on them, without magnetic breakdown. Except in any section on phonons, the scattering isn't calculated. Every state is assumed to have either the same mean free path λ or the same relaxation time, whose size then cancels from the weak-field Hall coefficient. In r²SCAN, PBEsol, LAK, HSE06 and r²SCAN with spin–orbit coupling the sheets are the program's coarser ones, since the run with the usual ones failed. The Hall tensors for assumed scattering in r²SCAN, PBEsol, LAK, HSE06 and r²SCAN with spin–orbit coupling, at 295 K, and any bands' parts of them, come instead from further runs, in which our own code summed the weak-field limit of Chambers's formula over the sheets' triangles, with no orbits. Those sheets were cut at the usual accuracy, though in PBEsol, LAK and HSE06 without the program's optional refinement.", "definitions": "The Hall tensor R is that of E = (R B) × J, and is negative for electrons. Its mean is a third of its trace. The Hall density is 1/|eR|, from that mean, and counts the carriers only for a single round pocket. ρλ is the resistivity times an equal path, and its mean is that of the mean conductivity. The Hall mobility is the size of the mean R over the mean resistivity, so in an anisotropic metal it mixes directions. It's left out where the anisotropy is extreme, or puts it above the mobility for every choice of axes. The ballistic conductance is per area of the named plane. x lies along a, y in the plane of a and b, and z at right angles to both.", "tests": "Our tests, as shares of a Hall tensor's largest component (or of 0.5e-10 m³/C, if that is more), for assumed scattering: in the main method, finer meshes and sheets moved about 4,000 metals' tensors at 0 K by a median 0.3%, about one in 100 by over 10%, and the worst by 56%. Our own sum over the triangles stands in for the orbits where the usual sheets failed, where ρλ differs over tenfold between directions, or where the tensors at 0 and 295 K lie very far apart. In PBEsol, VASP with BoltzTraP2 repeated 131 cells of up to 8 atoms within a median 2.5% for equal paths and 5% for equal times, though a tenth were over about 20% off, and the worst 73%. The finer settings moved the mean transverse magnetoresistance at 100 T nm by a median 0.3% of itself and up to 20%, where it's over 0.001%. HSE06's k-mesh is twice as coarse as the others', and neither it nor the phonons' meshes were tested.", "lab_check": "Our Hall coefficients missed their lab check, which was fixed beforehand for equal paths. In 15 nonmagnetic compounds at room temperature, two of them silicides and none an aluminide, the main method's differed from the measured ones by a median 59%, with one sign wrong, and 5 of 14 elements' signs were wrong too. For equal times the compounds' differed by 57%, with no sign wrong. With the phonons' own scattering they differed by 39%, with no sign wrong, in the 14 that gave a value. Most of the measurements are of films or were read off figures, and three doubtful ones were left out. Other studies of three of our worst misses, which we looked for only afterwards, differ from those used by up to tenfold and lie nearer to ours, so these figures may overstate our errors up to twofold.", "series": ["Crystals in P6_3/mcm with 6 La, 4+6 Sb and 2 X in the primitive cell: Hall coefficients"], "doubts": ["Dispersion may matter to its structure, and was left out, so any weakly bound layers or chains may lie too far apart.", "Some of these results are doubtful; see the notes after them."], "with_the_phonons'_scattering": "Its phonons weren't calculated, so its stability is unchecked too.", "Hall_coefficient_at_295_K_for_assumed_scattering_1e-10_m3_C": {"r²SCAN": {"equal_mean_free_paths": {"field along a": 7.36, "field along c": -16.2, "mean": -0.496}, "equal_relaxation_times": {"field along a": 9.65, "field along c": -2.06, "mean": 5.75}}, "PBEsol": {"equal_mean_free_paths": {"field along a": 7.19, "field along c": -22.4, "mean": -2.68}, "equal_relaxation_times": {"field along a": 9.77, "field along c": -9.9, "mean": 3.21}}, "LAK": {"equal_mean_free_paths": {"field along a": 7.19, "field along c": -17.3, "mean": -0.986}, "equal_relaxation_times": {"field along a": 9.49, "field along c": -2.04, "mean": 5.65}}, "HSE06": {"equal_mean_free_paths": {"field along a": 6.39, "field along c": -14.4, "mean": -0.535}, "equal_relaxation_times": {"field along a": 9.25, "field along c": 1.18, "mean": 6.56}}, "r²SCAN with spin–orbit coupling": {"equal_mean_free_paths": {"field along a": 6.88, "field along c": -25.6, "mean": -3.95}, "equal_relaxation_times": {"field along a": 7.8, "field along c": -14.7, "mean": 0.287}}}, "its_mean_for_equal_paths": {"sign": "All 5 methods with a value have it negative, though they share that assumption.", "range_across_methods_1e-10_m3_C": 3.45, "as_percent_of_their_mean_size": 200.0, "equal_times_give_the_opposite_sign_in": ["r²SCAN", "PBEsol", "LAK", "HSE06", "r²SCAN with spin–orbit coupling"]}, "by_band_in_r²SCAN_for_equal_paths": {"about": "The bands near the Fermi level, upwards in energy, but for those with next to no part. Two that a screw axis sticks together on a face of the zone count as one.", "bands": [{"percent_of_the_conductivity": 46.8, "part_of_the_mean_Hall_coefficient_1e-10_m3_C": 1.03}, {"percent_of_the_conductivity": 53.2, "part_of_the_mean_Hall_coefficient_1e-10_m3_C": -1.53}]}, "magnetoresistance": {"about": "The rise of the resistivity in a field, in % and to no finer than 0.001, for equal paths. It depends only on the field times the path. A mean is over fields and currents along x, y and z. These values have no lab check.", "transverse_mean": {"r²SCAN": {"100 T nm": 3.3, "1000 T nm": 54.0}, "PBEsol": {"100 T nm": 3.4, "1000 T nm": 57.0}, "LAK": {"100 T nm": 3.4, "1000 T nm": 56.0}, "HSE06": {"100 T nm": 3.4, "1000 T nm": 58.0}, "r²SCAN with spin–orbit coupling": {"1000 T nm": 45.0}}, "longitudinal_mean": {"r²SCAN": {"100 T nm": 2.2, "1000 T nm": 30.0}, "PBEsol": {"1000 T nm": 32.0}, "LAK": {"1000 T nm": 31.0}, "HSE06": {"1000 T nm": 33.0}, "r²SCAN with spin–orbit coupling": {"1000 T nm": 23.0}}, "in_r²SCAN_at_100_T_nm": {"field along x": {"current along x": 3.3, "current along y": 7.5, "current along z": 1.3}, "field along y": {"current along x": 7.5, "current along y": 3.4, "current along z": 1.3}, "field along z": {"current along x": 1.1, "current along y": 1.1, "current along z": 0.087}}}, "Fermi_surface": {"r²SCAN": {"rho_lambda_1e-16_ohm_m2": {"along a": 58.2, "along c": 19.0, "mean": 34.5}, "mean_speed_1e5_m_s": 6.63, "ballistic_conductance_1e15_S_m2": {"(0001)": 0.3, "(10-10)": 0.142, "(11-20)": 0.143, "(10-11)": 0.271}}, "PBEsol": {"rho_lambda_1e-16_ohm_m2": {"along a": 59.1, "along c": 18.7, "mean": 34.3}, "mean_speed_1e5_m_s": 6.21, "ballistic_conductance_1e15_S_m2": {"(0001)": 0.304, "(10-10)": 0.14, "(11-20)": 0.142, "(10-11)": 0.275}}, "LAK": {"rho_lambda_1e-16_ohm_m2": {"along a": 56.6, "along c": 19.0, "mean": 34.1}, "mean_speed_1e5_m_s": 6.85, "ballistic_conductance_1e15_S_m2": {"(0001)": 0.301, "(10-10)": 0.145, "(11-20)": 0.147, "(10-11)": 0.274}}, "HSE06": {"rho_lambda_1e-16_ohm_m2": {"along a": 52.6, "along c": 19.2, "mean": 33.3}, "mean_speed_1e5_m_s": 7.39, "ballistic_conductance_1e15_S_m2": {"(0001)": 0.3, "(10-10)": 0.154, "(11-20)": 0.156, "(10-11)": 0.276}}, "r²SCAN with spin–orbit coupling": {"rho_lambda_1e-16_ohm_m2": {"along a": 77.0, "along c": 20.6, "mean": 40.3}, "mean_speed_1e5_m_s": 6.35, "ballistic_conductance_1e15_S_m2": {"(0001)": 0.27, "(10-10)": 0.11, "(11-20)": 0.113, "(10-11)": 0.24}}}, "at_0_K": {"Hall_coefficient_1e-10_m3_C": {"r²SCAN": {"equal_mean_free_paths": {"field along a": 7.41, "field along c": -18.5, "mean": -1.22}, "equal_relaxation_times": {"field along a": 10.0, "field along c": -2.27, "mean": 5.93}}, "r²SCAN with spin–orbit coupling": {"equal_mean_free_paths": {"field along a": 6.3, "field along c": -29.1, "mean": -5.48}, "equal_relaxation_times": {"field along a": 7.16, "field along c": -14.8, "mean": -0.149}}}, "largest_change_of_a_component_with_finer_meshes_and_sheets_in_r²SCAN": {"equal_mean_free_paths": {"1e-10_m3_C": 0.39, "percent_of_the_largest_component": 2.1}, "equal_relaxation_times": {"1e-10_m3_C": 0.028, "percent_of_the_largest_component": 0.3}}}, "copper_calculated_likewise": {"Hall_coefficient_at_295_K_1e-10_m3_C": {"with_the_phonons'_scattering": {"r²SCAN": -0.399, "PBEsol": -0.389, "RPBE": -0.477}, "equal_mean_free_paths": {"r²SCAN": -0.357, "PBEsol": -0.358, "LAK": -0.35, "HSE06": -0.375}, "equal_relaxation_times": {"r²SCAN": -0.452, "PBEsol": -0.453, "LAK": -0.444, "HSE06": -0.472}}, "transverse_magnetoresistance_at_100_T_nm_percent": {"r²SCAN": 0.027, "PBEsol": 0.027, "LAK": 0.027, "HSE06": 0.028}}, "structure_in_r²SCAN": {"conventional_cell": {"lengths_A": [9.6062, 9.6062, 6.332], "angles_deg": [90.0, 90.0, 120.0]}, "primitive_vectors_A": [[9.6062, 0.0, 0.0], [-4.8031, 8.3192, 0.0], [0.0, 0.0, 6.332]], "fractional_sites": [["La", 0.3816, 0.0, 0.25], ["La", 0.0, 0.3816, 0.25], ["La", 0.6184, 0.6184, 0.25], ["La", 0.6184, 0.0, 0.75], ["La", 0.0, 0.6184, 0.75], ["La", 0.3816, 0.3816, 0.75], ["Ti", 0.0, 0.0, 0.0], ["Ti", 0.0, 0.0, 0.5], ["Sb", 0.3333, 0.6667, 0.0], ["Sb", 0.6667, 0.3333, 0.5], ["Sb", 0.6667, 0.3333, 0.0], ["Sb", 0.3333, 0.6667, 0.5], ["Sb", 0.7531, 0.0, 0.25], ["Sb", 0.0, 0.7531, 0.25], ["Sb", 0.2469, 0.2469, 0.25], ["Sb", 0.2469, 0.0, 0.75], ["Sb", 0.0, 0.2469, 0.75], ["Sb", 0.7531, 0.7531, 0.75]]}, "notes_on_the_results": {"doubts": ["In HSE06 the program warned of a possible lower state, with a gap or unpaired spins, though true metals can get that warning too. None was searched for.", "The mean Hall coefficient's sign depends on the scattering: r²SCAN's for equal paths is the opposite of that for equal times, and so may be wrong.", "In r²SCAN its bands' parts of the mean Hall coefficient for equal paths nearly cancel, so unequal scattering could change even its sign.", "In r²SCAN its ρλ differs 3.1-fold between directions, so a polycrystal's Hall coefficient can lie far from this mean."]}, "run_times": ["r²SCAN relaxation of the crystal, with a search for lower electronic states, in our DFT code (18 atoms): 325 s on 32 vCPUs (Intel Xeon).", "r²SCAN Fermi sheets at 295 K, with their orbits in a magnetic field, in our DFT code, in which at least one calculation stopped for want of memory: 126 s on 16 vCPUs (AMD EPYC).", "r²SCAN Fermi sheets at 295 K, with their orbits in a magnetic field, in our DFT code (18 atoms): 93 s on 16 vCPUs (AMD EPYC).", "r²SCAN Fermi sheets at 0 K, with their orbits in a magnetic field, in our DFT code, 2 runs (18 atoms): 88 to 163 s each on 16 vCPUs (Intel Xeon).", "PBEsol Fermi sheets at 295 K, with their orbits in a magnetic field, in our DFT code, in which at least one calculation stopped for want of memory: 126 s on 16 vCPUs (AMD EPYC).", "PBEsol Fermi sheets at 295 K, with their orbits in a magnetic field, in our DFT code (18 atoms): 100 s on 16 vCPUs (AMD EPYC).", "LAK Fermi sheets at 295 K, with their orbits in a magnetic field, in our DFT code, in which at least one calculation stopped for want of memory: 420 s on 16 vCPUs (Intel Xeon).", "LAK Fermi sheets at 295 K, with their orbits in a magnetic field, in our DFT code (18 atoms): 186 s on 16 vCPUs (Intel Xeon).", "HSE06 Fermi sheets at 295 K, with their orbits in a magnetic field, in our DFT code, in which at least one calculation stopped for want of memory: 316 s on 16 vCPUs (AMD EPYC).", "HSE06 Fermi sheets at 295 K, with their orbits in a magnetic field, in our DFT code (18 atoms): 120 s on 16 vCPUs (AMD EPYC).", "r²SCAN with spin–orbit coupling Fermi sheets at 295 K, with their orbits in a magnetic field, in our DFT code, in which at least one calculation stopped for want of memory: 560 s on 16 vCPUs (Intel Xeon).", "r²SCAN with spin–orbit coupling Fermi sheets at 295 K, with their orbits in a magnetic field, in our DFT code (18 atoms): 245 s on 16 vCPUs (Intel Xeon).", "r²SCAN with spin–orbit coupling Fermi sheets at 0 K, with their orbits in a magnetic field, in our DFT code (18 atoms): 177 s on 16 vCPUs (AMD EPYC).", "r²SCAN Fermi sheets at 295 K, for the sum over their triangles, in our DFT code (18 atoms): 890 s on 16 vCPUs (Intel Xeon).", "PBEsol Fermi sheets at 295 K, for the sum over their triangles, in our DFT code (18 atoms): 76 s on 16 vCPUs (Intel Xeon).", "LAK Fermi sheets at 295 K, for the sum over their triangles, in our DFT code (18 atoms): 59 s on 16 vCPUs (AMD EPYC).", "HSE06 Fermi sheets at 295 K, for the sum over their triangles, in our DFT code (18 atoms): 459 s on 16 vCPUs (Intel Xeon).", "r²SCAN with spin–orbit coupling Fermi sheets at 295 K, for the sum over their triangles, in our DFT code, 2 runs (18 atoms): 700 to 1,295 s each on 16 vCPUs (AMD EPYC, Intel Xeon)."]}